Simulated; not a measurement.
{"formula": "Sr3N2", "space_group": "Ia-3", "property": "electric field gradients and quadrupole couplings", "method": {"name": "r²SCAN", "program": "dft", "known_error": "In our tests on 74 crystals, 83 quadrupole couplings of various elements lay typically 10% from the measured ones, and within 25% four times in five, though small ones can be far off."}, "notes": ["The gradients are for atoms at rest. Vzz is the tensor's principal value of largest size. A coupling is the size of eQVzz/h, for the isotope's tabulated quadrupole moment Q (Stone, IAEA, INDC(NDS)-0833, 2021). A site's number counts its element's sites in the structure's order."], "caution": "Some of these results are doubtful; see the notes after them.", "values": {"sites": {"Sr": {"Vzz_1e21_V_per_m2": -7.9, "asymmetry": 0.97, "isotope": "87Sr", "quadrupole_coupling_size_MHz": 58.2, "highest_NQR_line_MHz": 8.92}, "N1": {"Vzz_1e21_V_per_m2": 2.77, "asymmetry": 0.0, "Vzz_axis": "along ⟨111⟩", "isotope": "14N", "quadrupole_coupling_size_MHz": 1.37, "highest_NQR_line_MHz": 1.03}, "N2": {"Vzz_1e21_V_per_m2": -1.45, "asymmetry": 0.07, "Vzz_axis": "at 34° to its shortest bond (to Sr)", "isotope": "14N", "quadrupole_coupling_size_MHz": 0.717, "highest_NQR_line_MHz": 0.551}}}, "structure": {"cell": {"a": 12.257}, "sites": [["Sr", "48e", 0.095, 0.1395, 0.6331], ["N", "8a", 0, 0, 0], ["N", "24d", 0.2933, 0, 0.25]], "relaxed_in": "r²SCAN", "starting_structure": "a calculated one from the Materials Project"}, "ground_state": {"method": "r²SCAN", "program": "dft", "energy_above_hull_meV_per_atom": 20, "magnetic_order": "none"}, "notes_on_the_results": {"notes": ["By Löwdin's projections, N1's p orbital along the axis of Vzz holds 1.34 electrons, and the two across it 1.44 each on average; N2's p orbital along the axis of Vzz holds 1.43 electrons, and the two across it 1.38 each on average. These counts move charge from anions to cations, so they compare only between sites with like neighbours, and to about 0.03 electron. In our tests an imbalance of under 0.2 electron followed the gradient poorly.", "Where the asymmetry is near 1, Vzz's sign and axis say little.", "The remaining notes are on the crystal's structure and ground state.", "At its size, the gap in r²SCAN is typically 20 to 40% too narrow, by our tests, and can be under half the real one."]}, "run_times": {"this_property": ["r²SCAN single point with electric field gradients (40 atoms, 4×4×4 k-mesh): 11 s on 16 vCPUs (AMD EPYC).", "r²SCAN single point (40 atoms, 4×4×4 k-mesh): 17 s on 16 vCPUs (AMD EPYC).", "Together these used 7.5 vCPU-minutes."]}}